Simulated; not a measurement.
{"property": "hyperfine couplings of a paramagnetic defect, as ESR and ENDOR would see them", "host": "bixbyite In₂O₃", "formula": "In2O3", "defect": "Ag on a site of In", "symbol": "Ag_In", "charge": 1, "spin_S": "1/2", "lies_on": "site 1 of In's 2 kinds (6 O at a mean 2.18 Å in the crystal)", "method": "Every coupling is calculated by DFT, and not measured, in the plane-wave PAW program VASP 6.6.1 (a patched build), with the tensors as in Szász, Hornos, Marsman and Gali (Phys. Rev. B 88, 075202). Each is under its method's name: the screened hybrid HSE06; DD-PBE0, an unscreened hybrid with a share of 1/ε∞ = 0.232 of exact exchange (with ε∞ from r²SCAN in our DFT code); the meta-GGA r²SCAN; or the GGA PBEsol. With less exact exchange a trapped carrier tends to spread further. The cell has 160 sites, on r²SCAN's lattice from our DFT code, with the Γ point alone, a cutoff of 400 eV and the PAW files Ag_sv_GW, In_d and O. The starting structure and the spin came from an earlier search over sites, shapes and spins, in r²SCAN and HSE06 in our DFT code. HSE06 relaxed it at that spin, aiming at forces under 0.05 eV/Å. Each method was then made self-consistent at that one structure and spin, from HSE06's orbitals. The contact term includes VASP's perturbative term for the core's polarisation at Ag and O, which VASP finds with a GGA's potential in every method. It leaves out the frozen core's polarisation at In. The calculation is scalar-relativistic, with no spin–orbit coupling, and so has no g shift and no orbital term. It has no vibrations either. Nuclear spins, moments and abundances are from EasySpin's table, after Stone (IAEA INDC(NDS)-0658 and 0650).", "lab_check": "For transition-metal guests' own nuclei, the method missed its check against 28 measured couplings: HSE06's median error in a coupling's size was 39%, with 8 within 30%. DD-PBE0's was 39%, r²SCAN's 51% and PBEsol's 48%. Even the 16 d³ and d⁵ ions of V to Fe, which have little orbital moment, were all too small in size in HSE06, by 30 to 57%. The 5 d⁷ and d⁸ ions of Co, Ni and Cu, whose orbital term is left out, were all too large, by 15 to 216%. For nuclei other than transition-metal guests' own, the method passed its check against 73 measured couplings of 45 centres: HSE06's median error in a coupling's size was 7%, with 65 within 30%. DD-PBE0's was 7%, r²SCAN's 10% and PBEsol's 19%. HSE06's median error in 16 measured quadrupole couplings' sizes was 8%, and 58 of 71 centres had the point group of their source's model. Signs weren't checked, and many of the measured values were read from abstracts or from others' tables. Another 8 measured centres have no finished calculation.", "known_error": "In tests in HSE06 on a few centres, the largest coupling of the atom with the most spin changed by up to 7% in a cell twice as large (5 centres, in SiC, AlN, Si₃N₄ and HfO₂), by up to 3% with a higher cutoff and finer grids (9 centres), and by under 1% when relaxed further (10). In the first two of those tests, weaker couplings changed by up to 11% and 6%. All of those were at the Γ point. For five more centres in smaller cells of InGaZnO₄, In₂O₃ and ZnO, three of them at a mean-value point, the higher cutoff and finer grids changed none by over 4%. In narrower gaps the spin reaches further, and the errors are larger: for Se⁺ in Si, in PBEsol, 512 sites on a mesh changed the nearest Si's coupling by about 20%, and a weaker one by over a factor of two. Each PAW file was tested on a few small radicals or free ions, against all-electron X2C in PySCF in the same functional, with the coupling's operator by our own code. Each isotope below has VASP's error in a for the worst test with s-like spin, and for the worst with pure p or d spin, whose a comes from polarisation alone, where there was such a test. Those errors are percentages of the all-electron HSE06 value, and a positive one lies on the side away from zero. With p or d spin, much of r²SCAN's and PBEsol's difference from HSE06 in a is this error in the core's treatment, so b and the atoms' spins compare the functionals more fairly. The field gradients weren't tested in that way. Quadrupole couplings of B, Zn, Ga, Ge and In may be somewhat off. Searching 47 defects again, with three times the random moves, found a state that was over 0.1 eV lower at 5 of their 154 stable charges (3%), all in oxides.", "definitions": "Couplings are for H = S·A·I, with the state's whole spin S, and include the sign of the isotope's magnetic moment. The isotropic part a is the contact term. The axial part b is half of the dipolar principal value of largest size, so an axial tensor has a + 2b along its axis and a − b across it. At g = 2, 28.0 MHz splits a line by 1 mT. Vzz is the electric field gradient's principal value of largest size, and η is |Vxx − Vyy|/|Vzz|. In the methods other than HSE06, b and Vzz are from the principal values whose axes lie nearest to HSE06's. An atom's spin is the net spin, in electrons, of all the space that is nearer to it than to any other atom, so a vacancy's is shared among its neighbours. The parts by angular momentum are those within its PAW sphere, which misses much of a diffuse orbital and can take in some of a neighbour's. Places are in Å from the defect's middle. They and the axes are in the Cartesian frame of the primitive cell below. A small v is a vacancy.", "notes": ["Spin lies in the d shell of Ag. Except in high-spin d⁵ and octahedral d³, the missing orbital term can change its couplings by up to a factor of three, or even their sign."], "structure_in_HSE06": {"in_words": "One Ag lies on a 6-fold site of In, with 6 O at 2.04 to 2.24 Å.", "atoms_as_element_x_y_z_spin": ["Ag 0.00 0.00 0.00 0.29", "O -1.26 0.89 -1.33 0.03", "O 1.26 -0.89 1.33 0.03", "O 0.89 -1.30 -1.29 0.04", "O -0.89 1.31 1.29 0.04", "O 1.45 1.38 -1.00 0.26", "O -1.45 -1.38 1.00 0.26"]}, "spin_on_all_atoms_by_element": {"HSE06": {"Ag": 0.29, "In": -0.01, "O": 0.72}, "DD-PBE0": {"Ag": 0.29, "In": -0.01, "O": 0.72}, "r²SCAN": {"Ag": 0.3, "In": -0.01, "O": 0.71}, "PBEsol": {"Ag": 0.28, "In": 0.0, "O": 0.71}}, "isotopes": {"¹⁰⁷Ag": {"I": "1/2", "γ/2π_MHz/T": -1.731, "natural_abundance_percent": 51.839, "tests_on_radicals": {"with pure d spin": {"all_electron_a_in_HSE06_MHz": 108, "VASP's_error_percent": {"HSE06": 2}}, "with s-like spin": {"all_electron_a_in_HSE06_MHz": -1759, "VASP's_error_percent": {"HSE06": 1, "r²SCAN": 1, "PBEsol": 0}}, "VASP's_error_in_b_in_HSE06_percent": 1}}, "¹⁷O": {"I": "5/2", "γ/2π_MHz/T": -5.774, "Q_barn": -0.0256, "natural_abundance_percent": 0.038, "tests_on_radicals": {"with s-like spin": {"all_electron_a_in_HSE06_MHz": -275, "VASP's_error_percent": {"HSE06": 3, "r²SCAN": 15, "PBEsol": 6}}, "with pure p spin": {"all_electron_a_in_HSE06_MHz": -58.8, "VASP's_error_percent": {"HSE06": 5, "r²SCAN": 69, "PBEsol": 19}}, "VASP's_error_in_b_in_HSE06_percent": 2}}, "¹¹⁵In": {"I": "9/2", "γ/2π_MHz/T": 9.386, "Q_barn": 0.77, "natural_abundance_percent": 95.71, "tests_on_radicals": {"with s-like spin": {"all_electron_a_in_HSE06_MHz": 3007, "VASP's_error_percent": {"HSE06": -3, "r²SCAN": 0, "PBEsol": 1}}, "with pure p spin": {"all_electron_a_in_HSE06_MHz": -489, "VASP's_error_percent": {"HSE06": -3, "r²SCAN": 2, "PBEsol": -2}}, "VASP's_error_in_b_in_HSE06_percent": 0}}}, "about_the_shells": "No symmetry was imposed on the runs. The approximate point group has those of the crystal's operations that keep the nearby atoms within 0.07 Å (0.2 Å in a flexible network, if its bonds match), and the main spins and their couplings within 15%, in HSE06 or on a mesh if one was run. Spins and tensors are averaged over it, since the supercell and its k-point often have less symmetry than the defect. Where they split like nuclei by more than that, the group found is too low. A shell is the nuclei of one element that lie about as far from the defect's middle and whose principal values match within about 5% of the largest, by symmetry or by chance. Its values are their mean, and its place, neighbours and axis are those of one of them. Only the defect's own atoms, those with the most spin and the most strongly coupled are given, and none that lies nearly as close to the defect's image in the next cell. The values are for one frozen structure, whose spin can be gathered on fewer atoms than ESR finds. A real centre that hops or tunnels between like distortions shows their average, and one on another of the host's sites may differ.", "approximate_point_group": "Ci", "shells": [{"nucleus": "¹⁰⁷Ag", "count": 1, "role": "the defect's own and the one with the most spin in HSE06", "place_Å": "0.00 0.00 0.00", "neighbours": "6 O at 2.04 to 2.24 Å", "spin_on_each_atom": {"HSE06": 0.293, "DD-PBE0": 0.294, "r²SCAN": 0.3, "PBEsol": 0.284}, "spin_in_its_sphere_in_HSE06": {"s": -0.004, "p": -0.006, "d": 0.314}, "isotropic_a_MHz": {"HSE06": 69.4, "DD-PBE0": 67.0, "r²SCAN": 53.2, "PBEsol": 27.3}, "core's_part_of_a_in_HSE06_MHz": 13.5, "axial_b_MHz": {"HSE06": -20.6, "DD-PBE0": -20.6, "r²SCAN": -18.9, "PBEsol": -19.2}, "principal_values_in_HSE06_MHz": [95.9, 84.0, 28.2], "axis_of_b_in_HSE06": "0.68 0.64 -0.35"}, {"nucleus": "¹⁷O", "count": 2, "place_Å": "1.45 1.38 -1.00", "from_the_nearest_atom_with_the_most_spin_Å": 2.24, "neighbours": "3 In at 2.14 to 2.20 Å and 1 Ag at 2.24 Å", "spin_on_each_atom": {"HSE06": 0.258, "DD-PBE0": 0.257, "r²SCAN": 0.246, "PBEsol": 0.235}, "spin_in_its_sphere_in_HSE06": {"s": 0.009, "p": 0.224}, "isotropic_a_MHz": {"HSE06": -56.6, "DD-PBE0": -55.3, "r²SCAN": -64.3, "PBEsol": -42.0}, "core's_part_of_a_in_HSE06_MHz": 36.4, "axial_b_MHz": {"HSE06": -41.7, "DD-PBE0": -41.4, "r²SCAN": -39.1, "PBEsol": -35.8}, "principal_values_in_HSE06_MHz": [-140, -15.0, -14.8], "axis_of_b_in_HSE06": "0.56 0.62 -0.55", "quadrupole_coupling_eQVzz/h_MHz": {"HSE06": -3.68, "DD-PBE0": -3.64, "r²SCAN": -3.32, "PBEsol": -3.02}, "η_in_HSE06": 0.51}, {"nucleus": "¹¹⁵In", "count": 2, "place_Å": "0.03 2.56 -2.19", "from_the_nearest_atom_with_the_most_spin_Å": 3.37, "neighbours": "6 O at 2.13 to 2.28 Å", "spin_on_each_atom": {"HSE06": -0.003, "DD-PBE0": -0.003, "r²SCAN": -0.002, "PBEsol": -0.002}, "spin_in_its_sphere_in_HSE06": {"s": -0.002, "p": -0.002}, "isotropic_a_MHz": {"HSE06": -59.6, "DD-PBE0": -58.0, "r²SCAN": -60.0, "PBEsol": -52.1}, "axial_b_MHz": {"HSE06": -0.74, "DD-PBE0": -0.72, "r²SCAN": -0.69, "PBEsol": -0.56}, "principal_values_in_HSE06_MHz": [-61.1, -59.1, -58.5], "axis_of_b_in_HSE06": "0.48 -0.50 0.72", "quadrupole_coupling_eQVzz/h_MHz": {"HSE06": 173, "DD-PBE0": 173, "r²SCAN": 165, "PBEsol": 165}, "η_in_HSE06": 0.58}, {"nucleus": "¹¹⁵In", "count": 2, "place_Å": "2.55 2.91 0.01", "from_the_nearest_atom_with_the_most_spin_Å": 3.87, "neighbours": "6 O at 2.13 to 2.22 Å", "spin_on_each_atom": {"HSE06": 0.0, "DD-PBE0": 0.0, "r²SCAN": 0.001, "PBEsol": 0.002}, "spin_in_its_sphere_in_HSE06": {"s": -0.002, "p": -0.001, "d": 0.002}, "isotropic_a_MHz": {"HSE06": -56.8, "DD-PBE0": -54.2, "r²SCAN": -51.8, "PBEsol": -30.9}, "axial_b_MHz": {"HSE06": 2.14, "DD-PBE0": 2.2, "r²SCAN": 2.22, "PBEsol": 2.67}, "principal_values_in_HSE06_MHz": [-59.2, -58.6, -52.5], "axis_of_b_in_HSE06": "0.17 0.66 0.73", "quadrupole_coupling_eQVzz/h_MHz": {"HSE06": -107, "DD-PBE0": -107, "r²SCAN": -102, "PBEsol": -105}, "η_in_HSE06": 0.93}, {"nucleus": "¹¹⁵In", "count": 2, "place_Å": "2.20 0.03 -2.55", "from_the_nearest_atom_with_the_most_spin_Å": 3.37, "neighbours": "6 O at 2.12 to 2.26 Å", "spin_on_each_atom": {"HSE06": -0.002, "DD-PBE0": -0.002, "r²SCAN": -0.002, "PBEsol": -0.001}, "spin_in_its_sphere_in_HSE06": {"s": -0.002, "p": -0.002}, "isotropic_a_MHz": {"HSE06": -52.0, "DD-PBE0": -50.6, "r²SCAN": -50.1, "PBEsol": -42.6}, "axial_b_MHz": {"HSE06": 0.73, "DD-PBE0": 0.73, "r²SCAN": 0.78, "PBEsol": 0.83}, "principal_values_in_HSE06_MHz": [-53.5, -52.1, -50.6], "quadrupole_coupling_eQVzz/h_MHz": {"HSE06": 90.7, "DD-PBE0": 90.6, "r²SCAN": 86.2, "PBEsol": 87.5}, "η_in_HSE06": 0.97}, {"nucleus": "¹⁷O", "count": 4, "place_Å": "0.89 -1.30 -1.29", "from_the_nearest_atom_with_the_most_spin_Å": 2.04, "neighbours": "1 Ag at 2.04 Å and 3 In at 2.21 to 2.26 Å", "spin_on_each_atom": {"HSE06": 0.036, "DD-PBE0": 0.035, "r²SCAN": 0.034, "PBEsol": 0.034}, "spin_in_its_sphere_in_HSE06": {"s": 0.001, "p": 0.032}, "isotropic_a_MHz": {"HSE06": -9.35, "DD-PBE0": -9.23, "r²SCAN": -11.7, "PBEsol": -7.74}, "core's_part_of_a_in_HSE06_MHz": 5.22, "axial_b_MHz": {"HSE06": -6.64, "DD-PBE0": -6.61, "r²SCAN": -6.21, "PBEsol": -5.97}, "principal_values_in_HSE06_MHz": [-22.6, -2.76, -2.65], "axis_of_b_in_HSE06": "-0.48 0.60 0.64", "quadrupole_coupling_eQVzz/h_MHz": {"HSE06": -7.51, "DD-PBE0": -7.47, "r²SCAN": -7.08, "PBEsol": -6.69}, "η_in_HSE06": 0.23}, {"nucleus": "¹¹⁵In", "count": 2, "place_Å": "-2.53 2.19 0.01", "from_the_nearest_atom_with_the_most_spin_Å": 3.34, "neighbours": "6 O at 2.12 to 2.26 Å", "spin_on_each_atom": {"HSE06": -0.001, "DD-PBE0": -0.001, "r²SCAN": 0.0, "PBEsol": 0.0}, "spin_in_its_sphere_in_HSE06": {"s": -0.001}, "isotropic_a_MHz": {"HSE06": -14.2, "DD-PBE0": -13.8, "r²SCAN": -14.8, "PBEsol": -13.0}, "axial_b_MHz": {"HSE06": 0.07, "DD-PBE0": 0.07, "r²SCAN": 0.07, "PBEsol": 0.05}, "principal_values_in_HSE06_MHz": [-14.3, -14.2, -14.0], "axis_of_b_in_HSE06": "-0.09 1.00 0.01", "quadrupole_coupling_eQVzz/h_MHz": {"HSE06": 145, "DD-PBE0": 145, "r²SCAN": 138, "PBEsol": 139}, "η_in_HSE06": 0.76}, {"nucleus": "¹¹⁵In", "count": 2, "place_Å": "-2.88 -0.03 -2.53", "from_the_nearest_atom_with_the_most_spin_Å": 3.84, "neighbours": "6 O at 2.11 to 2.22 Å", "spin_on_each_atom": {"HSE06": 0.0, "DD-PBE0": 0.0, "r²SCAN": 0.001, "PBEsol": 0.001}, "isotropic_a_MHz": {"HSE06": -8.12, "DD-PBE0": -7.85, "r²SCAN": -6.31, "PBEsol": -5.86}, "axial_b_MHz": {"HSE06": 0.66, "DD-PBE0": 0.67, "r²SCAN": 0.66, "PBEsol": 0.75}, "principal_values_in_HSE06_MHz": [-8.85, -8.69, -6.8], "axis_of_b_in_HSE06": "0.75 0.64 0.17", "quadrupole_coupling_eQVzz/h_MHz": {"HSE06": -135, "DD-PBE0": -134, "r²SCAN": -127, "PBEsol": -127}, "η_in_HSE06": 0.23}], "agreement_between_methods": {"about": "Each is against HSE06. The overlap is 1 − Σ|s − s′|/Σ(|s| + |s′|) over all atoms, and is 1 where their spins are the same. The counts and the mean are over the shells above that have a principal value of 5 MHz or more in HSE06, and the mean is of the changes' sizes, in the principal value whose axis lies nearest to that of HSE06's largest. DD-PBE0 has nearly HSE06's share of exact exchange in this host, so their agreement is little test.", "DD-PBE0": {"overlap_of_the_atoms'_spins": 1.0, "shells_with_the_same_sign_of_a": "8 of 8", "same_strongest_shell": true, "mean_change_in_the_largest_principal_value_percent": 2}, "r²SCAN": {"overlap_of_the_atoms'_spins": 0.97, "shells_with_the_same_sign_of_a": "8 of 8", "same_strongest_shell": true, "mean_change_in_the_largest_principal_value_percent": 8}, "PBEsol": {"overlap_of_the_atoms'_spins": 0.94, "shells_with_the_same_sign_of_a": "8 of 8", "same_strongest_shell": true, "mean_change_in_the_largest_principal_value_percent": 23}}, "host_crystal": {"space_group": "Ia-3", "primitive_cell_Å": ["5.0785 5.0785 5.0785", "5.0785 -5.0785 -5.0785", "-5.0785 5.0785 -5.0785"], "supercell_matrix": [[-1, 1, 0], [-1, -1, -2], [-1, -2, -1]], "nearest_image_Å": 14.4}, "run_times": ["a rough start in PBEsol or PBEsol+U, an HSE06 relaxation, and the couplings in HSE06 and then in the three other methods, in VASP (160 atoms): 7,607 s on 32 vCPUs (AMD EPYC)."]}